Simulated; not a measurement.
{"formula": "La5Ir2AuIn2", "space_group": "P4/mbm", "property": "relaxed structure and formation energy", "method": {"name": "r²SCAN", "program": "our DFT code", "known_error": "On alloys and other crystals with few anions or none in our tests, it missed measured formation enthalpies by 0.05 eV per atom and volumes by 1.5% on average. Its competing phases and elements may have used any of our builds. Put on one zero, their energies agreed within 0.13 meV per atom in nine of ten, but about one magnetic run in fifty ended in another state."}, "notes": ["A learned potential took the relaxation's first steps, and DFT finished it. No distortion of lower symmetry was looked for, except any that an order of spins or orbitals brings, so the crystal may be unstable against one.", "The values with spin–orbit coupling rest on a further run, with no atom moved. All the others leave it out. In our tests on six compounds, our DFT code and VASP differed by 0.01 eV per atom on average in the coupling's effect on the formation energy.", "The hull is built from a list of measured and predicted phases of these elements, in the same method. Most of those were relaxed by a learned potential and then loosely by DFT, which in a few left the potential's cell as it was.", "In our tests the cohesive energies of 22 transition metals missed by 0.4 eV per atom on average, and a compound carries its elements' errors in proportion.", "The states at the Fermi level are averaged over about 0.1 eV.", "A label such as La1 counts that element's sites, in the structure's order.", "The formation energy is relative to double hcp La, fcc Ir, fcc Au and tetragonal In.", "Our list of phases has no other structure of this formula, so none was compared."], "structure": {"cell": {"a": 12.187, "c": 3.831}, "sites": [["La", "2c", 0, 0.5, 0.5], ["La", "8j", 0.0686, 0.2051, 0.5], ["Ir", "4g", 0.3594, 0.8594, 0], ["Au", "2a", 0, 0, 0], ["In", "4g", 0.183, 0.683, 0]], "relaxed_in": "r²SCAN", "before_relaxation": {"source": "a calculated one from the Alexandria database", "space_group": "P4/mbm", "cell": {"a": 12.204, "c": 3.845}, "sites": [["La", "2c", 0, 0.5, 0.5], ["La", "8j", 0.0693, 0.2049, 0.5], ["Ir", "4g", 0.3625, 0.8625, 0], ["Au", "2a", 0, 0, 0], ["In", "4g", 0.1812, 0.6812, 0]]}}, "values": {"formation_energy_eV_per_atom": -0.737, "energy_above_hull_meV_per_atom": 59, "cohesive_energy_eV_per_atom": 4.95, "band_gap_eV": 0.0, "states_at_fermi_level_per_eV_per_atom": 0.61, "unenhanced_sommerfeld_coefficient_mJ_per_K2_per_mol_of_atoms": 1.44, "density_g_per_cm3": 8.79, "volume_Å3_per_atom": 28.45, "magnetic_order": "none", "formation_energy_with_spin_orbit_eV_per_atom": -0.726, "band_gap_with_spin_orbit_eV": 0.0, "states_at_fermi_level_with_spin_orbit_per_eV_per_atom": 0.6, "dimensions_of_bonding": 3, "is_polar": false, "nearest_neighbours_Å": {"La–Ir": 2.82, "Ir–In": 3.04, "La–Au": 3.26}, "neighbours": {"La1": "4 Ir at 3.09 Å, 6 La (4 at 3.69 and 2 at 3.83 Å) and 4 In at 3.69 Å", "La2": "2 Ir at 2.82 Å (85° apart), 2 Au at 3.26 Å, 4 In (2 at 3.59 and 2 at 3.86 Å) and 6 La at 3.69 to 3.90 Å", "Ir": "6 La (4 at 2.82 and 2 at 3.09 Å) and 1 In at 3.04 Å", "Au": "8 La at 3.26 Å [cube]", "In": "1 Ir at 3.04 Å, 10 La (4 at 3.59, 2 at 3.69 and 4 at 3.86 Å) and 2 In at 3.83 Å"}, "shortest_distances_of_other_pairs_Å": {"Ir–Ir": 3.83, "Au–Au": 3.83}, "lowest_mixture_of_other_formulas": [{"formula": "La11Ir4In9", "space_group": "Cmmm", "share_of_atoms": 0.4, "formation_energy_eV_per_atom": -0.75, "structure_is_from": "Alexandria"}, {"formula": "La2IrAu", "space_group": "C2/m", "share_of_atoms": 0.267, "formation_energy_eV_per_atom": -0.896, "structure_is_from": "our own calculations"}, {"formula": "La4Ir2Au", "space_group": "Pnma", "share_of_atoms": 0.233, "formation_energy_eV_per_atom": -0.819, "structure_is_by_analogy": true}, {"formula": "LaIn", "space_group": "I4/mmm", "share_of_atoms": 0.1, "formation_energy_eV_per_atom": -0.66, "structure_is_from": "our own calculations"}], "energy_above_that_mixture_meV_per_atom": 59}, "notes_on_the_results": {"notes": ["No lower state came from starting with parallel or opposed spins."]}, "run_times": {"relaxation_and_ground_state": ["The learned potential PET-MAD, first guess at the structure, which DFT may not use (20 atoms): 14 s on 4 vCPUs (AMD EPYC).", "Our DFT code, r²SCAN single point, 3 runs (20 atoms): from 16 s (81 k-points, light settings) to 24 s (16 k-points, spin-polarised) on 4 vCPUs (AMD EPYC), summing to 62 s.", "Our DFT code, r²SCAN single point, 10 runs: from 20 s (20 atoms, 81 k-points, spin-polarised, light settings) to 58 s (40 atoms, 45 k-points, spin-polarised, light settings) on 16 vCPUs (Intel Xeon), summing to 6.1 min.", "Our DFT code, r²SCAN relaxation (20 atoms, 90 k-points, 6 steps): 31 s on 16 vCPUs (Intel Xeon).", "Our DFT code, r²SCAN single point with band energies (20 atoms, 80 k-points, bands at 65 k-points): 41 s on 16 vCPUs (Intel Xeon).", "Our DFT code, r²SCAN single point with density of states (20 atoms, 32 k-points, 256-point k-mesh for the density of states): 22 s on 16 vCPUs (Intel Xeon).", "Our DFT code, r²SCAN+SOC single point with density of states (20 atoms, 32 k-points, 256-point k-mesh for the density of states): 94 s on 16 vCPUs (Intel Xeon).", "Together these used 2.5 vCPU-hours."]}}